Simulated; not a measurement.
{"formula": "ScAg2", "space_group": "I4/mmm", "property": "plasma frequency and Fermi velocity", "method": {"name": "r²SCAN", "program": "The DFT code and BoltzTraP2 26.3.1", "known_error": "In our tests on 28 metals, its plasma frequencies missed the measured ones by 13% in the median and were mostly too high, most of all in the magnets Fe and FeSn, at 1.7 and 2.6 times the measured."}, "notes": ["BoltzTraP2 interpolated the bands from 338 irreducible k-points. The sums over the Fermi surface are at 300 K, without spin–orbit coupling. The plasma frequency is Drude's, unscreened. All electrons are taken to have one mean free path λ, which isn't calculated. Correlations that make electrons heavier are left out."], "structure": {"cell": {"a": 3.535, "c": 8.911}, "sites": [["Sc", "2a", 0, 0, 0], ["Ag", "4e", 0, 0, 0.3331]], "relaxed_in": "r²SCAN", "starting_structure": "a calculated one from the Materials Project"}, "values": {"plasma_frequency_eV": 4.43, "rms_fermi_velocity_1e5_m_per_s": 6.2, "resistivity_times_mean_free_path_1e-16_ohm_m2": 16.5, "lowest_plasma_frequency_eV": 4.17, "highest_plasma_frequency_eV": 4.55, "resistivity_times_mean_free_path_along_best_axis_1e-16_ohm_m2": 16.0, "resistivity_times_mean_free_path_along_worst_axis_1e-16_ohm_m2": 17.4}, "ground_state": {"method": "r²SCAN", "program": "dft", "energy_above_hull_meV_per_atom": 0, "magnetic_order": "none"}, "notes_on_the_results": {"notes": ["The plasma frequency is 4.55 eV in the ab plane and 4.17 along c, with a root mean square of 4.43.", "The resistivity times λ is 16.0 × 10⁻¹⁶ Ω m² in the ab plane and 17.4 along c, with a harmonic mean of 16.5."]}, "run_times": {"this_property": ["r²SCAN single point with band energies, 3 runs (3 atoms, 864 k-points): from 3 s (bands at 153 k-points) to 5 s (bands at 338 k-points) on 4 vCPUs (AMD EPYC), summing to 12 s.", "BoltzTraP2, band interpolation and Boltzmann transport, 2 runs (3 atoms, 2 bands): 7 s (153 irreducible k-points) and 7 s (338 irreducible k-points) on 4 vCPUs (Intel Xeon).", "Together these used 1.7 vCPU-minutes."]}}